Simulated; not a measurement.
{"formula": "Ba2Sr3Sb3", "space_group": "P6_3/mcm", "property": "electric field gradients and quadrupole couplings", "method": {"name": "r²SCAN+rVV10", "program": "dft", "known_error": "In our tests on 74 crystals, none a known magnet or with a U, 83 quadrupole couplings lay typically 10% from the measured ones, but small ones can be far off, and in four salts with nearly degenerate d orbitals Fe's Mössbauer splittings were mostly 1.6 to 3 times too large."}, "notes": ["The gradients are for atoms at rest. Vzz is the tensor's principal value of largest size. A coupling is the size of eQVzz/h, for the isotope's tabulated quadrupole moment Q (Stone, IAEA, INDC(NDS)-0833, 2021).", "Spin–orbit coupling is left out, which can move the gradients at and beside Sb. In our tests it moved some heavy elements' by next to nothing, and Bi's in Bi₂Se₃ by over half.", "The gradients are those of the magnetic state, whose order, uneven filling of the orbitals or slight distortion can give a site a gradient or an asymmetry that the structure's symmetry forbids. Where it makes a site's atoms differ, the largest is given. An NQR line leaves out the hyperfine field of that order, which would split it."], "caution": "Some of these results are doubtful; see the notes after them.", "values": {"sites": {"Ba": {"Vzz_1e21_V_per_m2": 6.0, "asymmetry": 0.0, "isotope": "137Ba", "quadrupole_coupling_size_MHz": 34.2, "highest_NQR_line_MHz": 17.1}, "Sr": {"Vzz_1e21_V_per_m2": -6.19, "asymmetry": 0.5, "isotope": "87Sr", "quadrupole_coupling_size_MHz": 45.6, "highest_NQR_line_MHz": 7.45}, "Sb": {"Vzz_1e21_V_per_m2": -6.07, "asymmetry": 0.99, "isotope": "121Sb", "quadrupole_coupling_size_MHz": 79.7, "highest_NQR_line_MHz": 21.1}}}, "structure": {"cell": {"a": 9.742, "c": 7.618}, "sites": [["Ba", "4d", "1/3", "2/3", 0], ["Sr", "6g", 0.2542, 0, 0.25], ["Sb", "6g", 0.6155, 0, 0.25]], "relaxed_in": "r²SCAN+rVV10", "starting_structure": "a calculated one from the Alexandria database"}, "ground_state": {"method": "r²SCAN+rVV10", "program": "dft", "energy_above_hull_meV_per_atom": 20, "magnetic_order": "ferromagnetic", "kind_of_order_is_decided_in_this_method": false}, "notes_on_the_results": {"notes": ["By Löwdin's projections, Sb's p orbital along the axis of Vzz holds 1.33 electrons, and the two across it 1.33 each on average. These counts move charge from anions to cations, so they compare only between sites with like neighbours, and to about 0.03 electron. In our tests an imbalance of under 0.2 electron followed the gradient poorly.", "At Ba and Sr, a coarser mesh of k-points may change the gradient by up to a quarter, or by 0.04 × 10²¹ V/m² where it is small.", "Where the asymmetry is near 1, Vzz's sign and axis say little.", "The remaining notes are on the crystal's structure and ground state.", "The magnetic order is undecided, since a rougher run with opposed spins, which are slight within the atomic spheres, ended near or below parallel spins and wasn't followed up. DFT often gives a metal weak moments that the real one lacks, so this one's may not be real."]}, "run_times": {"this_property": ["r²SCAN+rVV10 single point with electric field gradients, 2 runs (16 atoms, spin-polarised): 59 s (175 k-points) and 93 s (441 k-points) on 16 vCPUs (AMD EPYC).", "r²SCAN+rVV10 single point (16 atoms, 175 k-points, spin-polarised): 68 s on 16 vCPUs (AMD EPYC).", "Together these used 59 vCPU-minutes."]}}